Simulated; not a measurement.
{"formula": "Fe(HF2)F2", "space_group": "C2/c", "property": "orbital make-up of the electronic states", "method": {"name": "r²SCAN+U+rVV10 (U = 2.5 eV on Fe), with Löwdin's projections of the states", "program": "our DFT code", "known_error": "In our tests on eleven compounds of Cr to Ni, VASP's U, which acts on other orbitals than our DFT code's, gave the d states 1 to 9 points more of the valence edge, in one made the lowest empty state another band's, and moved the d states' centre up by up to 0.4 eV and the anion's p down by up to 0.6 in the five where those were compared, while another choice of orbitals often changes a share by 10 to 60% of itself."}, "notes": ["Our DFT code projects the states on free atoms' orbitals, made orthogonal by Löwdin's method, and our own script averages over energy, so counts and shares are approximate.", "A shell's centre is the mean energy of the middle 80% of its filled states, over all its element's atoms, and its marks are the means around their 10% and 90% points. Its count includes its share of the bonds, so a formally empty shell has one too.", "What a shell has below the lowest energy that is counted, as in the 2s bands of N, O and F, is left out, so its count can be short.", "Energies are from the valence-band top, and states are counted down to −12 eV. A shell may have gaps between its marks, so its centre is a mean and needn't be a level. Weight in a distant band can pull a mark far out, and the centre too.", "The U lowers the filled states of the shell that it acts on and raises the empty ones, so these figures depend on its size.", "The shares of the highest filled and the lowest empty state are means over any states that are degenerate with them. Those within 0.3 eV can differ, since a flatter band nearby can outweigh that state.", "The rest of the states lies in shells that aren't named, such as most elements' outer s, or in no orbital, as between the atoms. Most metals' empty p shells aren't projected on, so their neighbours' counts and shares take in part of that weight.", "The remaining notes are on the crystal's structure and ground state.", "In our tests on five chlorides and bromides, the gap in r²SCAN with a U was up to 1.5 eV too narrow. We have tested no fluoride, whose gap may be several eV too narrow.", "r²SCAN+U+rVV10 can choose the wrong magnetic order, or give one to a crystal that really has none."], "caution": "The crystal's structure or ground state is in some doubt; see the notes after the results.", "structure": {"cell": {"a": 5.161, "b": 11.52, "c": 5.044, "beta": 122.14}, "sites": [["Fe", "4e", 0, 0.0754, 0.25], ["H", "4e", 0, 0.6811, 0.25], ["F", "8f", 0.2239, 0.0527, 0.699], ["F", "8f", 0.2134, 0.3141, 0.7363]], "relaxed_in": "r²SCAN+U+rVV10 (U = 2.5 eV on Fe)", "starting_structure": "a calculated one from the Alexandria database"}, "values": {"filled_shells": {"Fe 3d": {"electrons_per_atom": 5.5, "centre_eV": -5.0, "lower_mark_eV": -6.5, "upper_mark_eV": -1.2}, "H 1s": {"electrons_per_atom": 0.3, "centre_eV": -6.65, "lower_mark_eV": -7.2, "upper_mark_eV": -4.4}, "F 2p": {"electrons_per_atom": 5.6, "centre_eV": -2.28, "lower_mark_eV": -5.2, "upper_mark_eV": -0.8}}, "shares_within_0.3_eV_of_the_valence_band_top_percent": {"F 2p": 79, "Fe 3d": 20, "the rest": 1}, "shares_within_0.3_eV_of_the_conduction_band_bottom_percent": {"Fe 3d": 92, "F 2p": 8}, "shares_of_the_highest_filled_state_percent": {"F 2p": 80, "Fe 3d": 19, "the rest": 1}, "shares_of_the_lowest_empty_state_percent": {"Fe 3d": 93, "F 2p": 7}}, "ground_state": {"method": "r²SCAN+U+rVV10", "program": "our DFT code", "energy_above_hull_meV_per_atom": 76, "magnetic_order": "antiferromagnetic"}, "notes_on_the_results": {"notes": ["The remaining notes are on the crystal's structure and ground state.", "The crystal's relaxation moved far from the starting structure."]}, "run_times": {"this_property": ["Our DFT code, r²SCAN+U+rVV10 single point with density of states (24 atoms, 75 k-points, 770-point k-mesh for the density of states, spin-polarised): 4.0 min on 16 vCPUs (Intel Xeon)."]}}